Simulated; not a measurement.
{"material": "amorphous B₅₅Si₄₅ oxide", "family": "silicate glasses and oxynitrides", "design": {"base": "B", "second": "Si", "second_percent": 45, "third": null, "third_percent": 0, "fourth": null, "fourth_percent": 0, "nitrogen": 0}, "nominal_atomic_percent": {"B": 20.18, "O": 63.3, "Si": 16.51}, "method": "One cell of this glass, which learned potentials quenched from the melt and DFT then relaxed. One cell's values scatter about the glass's. Springs kept the hot anions from pairing. So fast a quench leaves more disorder than a real glass has, and the composition may really crystallise or unmix. VASP then calculated the cells in r²SCAN+rVV10 at one k-point, without spin. A learned potential proposes how the ions follow a strain or a field, and directions in which it slides are pinned. That can leave one cell's modulus a fifth too high. The moduli are Voigt's averages, an upper bound. Neighbours are counted within 1.32 times the cation's usual distance to its three nearest anions, and their means are over the cations. The mean bond length averages each kind of bond's median. The formation energy is from the elements' crystals and molecules, with no correction. The electrons' responses are plain r²SCAN's. The spectrum is of independent electrons on a finer mesh, with the empty bands raised by HSE06's shift. Tauc's line is fitted where α is 30,000 to 200,000 per cm, and no gap is given where it ends well below the cells' lowest transitions. The index is at 633 nm, from ε∞ in a finite field, with that spectrum's dispersion.", "check_against_measurements": {"summary": "Against measurements on dense films and bulk glasses of oxides and oxynitrides, this method's mean error, and its root-mean-square error in a change, were: density 1% low and 5% (45 cases); Young's modulus 18% low and 21% (29 cases); index 1% high and 3% (34 cases); dielectric constant κ 3% low and 37% (76 cases); Tauc gap 13% low and 23% (31 cases, and 1 with no value). Over amorphous materials of all sorts, they were 1% high and 2% for 50 bond lengths, and 1% high and 13% for 53 coordination numbers. No formation energy or thermal conductivity was compared.", "properties": {"density": {"bar": "met", "least_change_taken_as_resolved": "12%"}, "Young's modulus": {"bar": "missed, with an error in a change of 21% (23% among films), against a bar of 11% and 64% for predicting no change", "least_change_taken_as_resolved": "26%"}, "refractive index": {"bar": "missed, with an error in a change of 4.1% among films, against a bar of 3.5% and 19% for predicting no change", "least_change_taken_as_resolved": "7%"}, "dielectric constant κ": {"bar": "missed, with an error in a change of 37% (45% among films), against a bar of 15% and 90% for predicting no change", "least_change_taken_as_resolved": "57%"}, "Tauc gap": {"bar": "missed, with an error in a change of 23%, against a bar of 9% and 39% for predicting no change", "least_change_taken_as_resolved": "26%"}, "mean bond length": {"bar": "missed, with an error in a change of 2.7% among films, against a bar of 2% and 22% for predicting no change", "least_change_taken_as_resolved": "4%"}, "mean coordination number": {"bar": "missed, with an error in a change of 13% (15% among films), against a bar of 10% and 69% for predicting no change", "least_change_taken_as_resolved": "17%"}}}, "atoms_in_the_cell": {"B": 20, "O": 62, "Si": 16}, "density_g_per_cm3": 1.937, "youngs_modulus_gpa": 30.53, "mean_coordination": 3.444, "mean_bond_length_angstrom": 1.497, "formation_energy_ev_per_atom": -2.74, "static_dielectric_constant": 3.396, "refractive_index": 1.442, "tauc_gap_ev": 8.223, "bulk_modulus_gpa": 21.09, "shear_modulus_gpa": 12.127, "electronic_dielectric_constant": 2.059, "hse06_gap_between_levels_at_gamma_ev": 7.506, "failures": [], "structure_from_the_learned_potential": {"cubic_cell_side_angstrom": 11.233, "positions_angstrom": {"B": [[3.346, 2.641, 5.746], [1.061, 0.596, 7.528], [10.713, 4.977, 6.321], [2.873, 9.806, 0.389], [10.144, 5.058, 10.184], [8.753, 9.901, 2.614], [4.047, 0.498, 4.929], [8.405, 4.151, 5.905], [11.106, 2.8, 10.905], [5.023, 8.558, 4.116], [10.455, 1.269, 9.104], [4.495, 7.896, 0.582], [6.422, 7.378, 8.911], [1.82, 10.889, 5.176], [0.105, 6.32, 8.362], [7.301, 3.47, 8.03], [4.16, 3.147, 8.071], [5.47, 3.405, 2.566], [2.913, 0.901, 1.062], [3.695, 2.755, 10.551]], "O": [[0.287, 5.459, 7.308], [4.311, 5.938, 5.888], [7.911, 2.005, 2.491], [1.071, 10.439, 4.129], [7.253, 6.853, 9.851], [6.863, 11.061, 9.524], [6.02, 8.659, 9.033], [7.82, 1.477, 5.039], [11.14, 1.606, 10.246], [5.375, 0.225, 4.973], [2.097, 1.385, 2.019], [4.934, 4.6, 2.194], [9.002, 5.135, 10.941], [0.025, 4.592, 5.145], [11.002, 1.305, 3.123], [2.04, 0.431, 8.457], [10.118, 10.046, 2.641], [6.039, 3.236, 3.798], [0.123, 2.884, 0.999], [8.028, 9.183, 1.706], [3.356, 6.666, 8.233], [7.541, 10.339, 6.071], [6.866, 2.265, 8.533], [10.481, 6.116, 9.395], [7.484, 1.774, 11.139], [0.836, 7.465, 8.344], [4.267, 10.583, 9.665], [4.003, 2.434, 6.915], [5.418, 8.816, 5.41], [1.235, 0.34, 6.199], [3.176, 10.694, 5.099], [7.395, 3.626, 6.671], [1.985, 10.074, 10.588], [3.323, 1.643, 0.011], [5.979, 6.619, 7.857], [8.444, 3.882, 4.558], [4.488, 6.535, 0.468], [4.668, 4.41, 8.071], [3.291, 10.809, 1.204], [1.283, 3.526, 3.203], [9.106, 1.138, 9.132], [7.988, 10.553, 3.543], [6.36, 11.153, 1.412], [2.245, 5.774, 4.183], [4.01, 7.67, 3.897], [9.37, 4.886, 6.537], [3.286, 8.514, 0.545], [9.954, 11.109, 5.081], [5.529, 2.394, 1.625], [11.055, 1.034, 7.9], [3.545, 1.762, 4.716], [5.329, 10.566, 7.392], [3.856, 4.008, 11.079], [10.914, 3.937, 10.159], [7.663, 4.461, 8.87], [5.67, 8.616, 0.625], [6.391, 4.771, 11.222], [5.655, 9.184, 3.096], [3.863, 2.504, 9.222], [2.309, 7.645, 6.032], [2.427, 3.635, 5.642], [2.672, 9.223, 8.087]], "Si": [[6.844, 1.464, 1.363], [1.505, 4.38, 4.533], [7.574, 1.264, 9.601], [7.552, 2.646, 3.965], [5.647, 10.205, 8.922], [2.724, 10.403, 9.182], [10.858, 11.037, 3.725], [6.413, 9.552, 1.717], [4.582, 5.908, 7.483], [7.551, 5.309, 10.239], [8.353, 11.204, 4.984], [3.223, 6.768, 4.998], [5.922, 10.26, 5.947], [4.9, 4.992, 0.602], [0.798, 2.276, 2.329], [2.278, 7.734, 7.656]]}}, "structure_relaxed_by_dft": {"cubic_cell_side_angstrom": 11.242, "positions_angstrom": {"B": [[3.361, 2.634, 5.74], [1.059, 0.604, 7.541], [10.72, 4.957, 6.32], [2.902, 9.817, 0.414], [10.152, 5.066, 10.185], [8.767, 9.904, 2.62], [4.067, 0.498, 4.916], [8.399, 4.148, 5.91], [11.113, 2.805, 10.926], [5.027, 8.56, 4.104], [10.446, 1.297, 9.104], [4.511, 7.895, 0.584], [6.414, 7.394, 8.928], [1.835, 10.906, 5.189], [0.109, 6.333, 8.353], [7.274, 3.493, 8.034], [4.173, 3.137, 8.068], [5.46, 3.391, 2.574], [2.931, 0.902, 1.07], [3.7, 2.758, 10.554]], "O": [[0.289, 5.496, 7.277], [4.313, 5.947, 5.891], [7.901, 2.004, 2.49], [1.073, 10.445, 4.152], [7.235, 6.859, 9.874], [6.88, 11.08, 9.495], [6.016, 8.678, 9.045], [7.837, 1.477, 5.043], [11.126, 1.616, 10.256], [5.397, 0.22, 4.957], [2.085, 1.365, 2.012], [4.934, 4.591, 2.196], [9.004, 5.142, 10.938], [0.022, 4.532, 5.156], [11.015, 1.31, 3.146], [2.026, 0.425, 8.482], [10.132, 10.059, 2.65], [6.03, 3.219, 3.809], [0.116, 2.875, 1.013], [8.038, 9.184, 1.713], [3.358, 6.657, 8.238], [7.549, 10.347, 6.083], [6.826, 2.294, 8.547], [10.493, 6.112, 9.381], [7.457, 1.78, 11.138], [0.852, 7.475, 8.354], [4.283, 10.617, 9.672], [4.015, 2.422, 6.912], [5.433, 8.822, 5.397], [1.256, 0.36, 6.211], [3.19, 10.709, 5.103], [7.372, 3.642, 6.672], [2.012, 10.097, 10.624], [3.332, 1.655, 0.02], [5.971, 6.634, 7.87], [8.433, 3.886, 4.559], [4.495, 6.533, 0.47], [4.688, 4.402, 8.059], [3.335, 10.824, 1.218], [1.315, 3.519, 3.202], [9.092, 1.213, 9.12], [7.997, 10.554, 3.556], [6.375, 11.151, 1.401], [2.224, 5.781, 4.217], [4.006, 7.673, 3.899], [9.38, 4.855, 6.554], [3.306, 8.522, 0.569], [9.965, 11.108, 5.094], [5.513, 2.372, 1.637], [11.058, 1.049, 7.905], [3.565, 1.763, 4.702], [5.324, 10.569, 7.383], [3.866, 4.013, 11.078], [10.929, 3.949, 10.19], [7.658, 4.477, 8.874], [5.692, 8.611, 0.612], [6.395, 4.766, 11.235], [5.65, 9.185, 3.078], [3.85, 2.506, 9.221], [2.336, 7.68, 6.048], [2.437, 3.626, 5.645], [2.695, 9.232, 8.125]], "Si": [[6.836, 1.458, 1.358], [1.508, 4.369, 4.542], [7.56, 1.288, 9.594], [7.549, 2.642, 3.969], [5.651, 10.224, 8.917], [2.735, 10.424, 9.21], [10.873, 11.047, 3.739], [6.421, 9.55, 1.709], [4.59, 5.905, 7.486], [7.549, 5.313, 10.25], [8.364, 11.209, 4.994], [3.22, 6.78, 5.006], [5.929, 10.265, 5.943], [4.904, 4.991, 0.605], [0.803, 2.272, 2.337], [2.297, 7.751, 7.675]]}}, "run_times": ["melt and quench on the learned potential PET-MAD-S 1.6, 6 runs (98 to 101 atoms): 3,330 to 10,803 s each on 4 vCPUs (AMD EPYC, Intel Xeon).", "r²SCAN+rVV10 relaxation in VASP, 6 runs (98 to 101 atoms): 198 to 913 s each on 16 vCPUs (AMD EPYC, Intel Xeon).", "r²SCAN response to a field in VASP, 4 runs (98 to 101 atoms): 693 to 1,843 s each on 16 vCPUs (AMD EPYC, Intel Xeon).", "r²SCAN+rVV10 force constants in VASP, 4 runs (98 to 101 atoms): 556 to 1,531 s each on 16 vCPUs (AMD EPYC).", "r²SCAN+rVV10 elastic constants in VASP, 6 runs (98 to 101 atoms): 639 to 1,144 s each on 16 vCPUs (AMD EPYC, Intel Xeon).", "HSE06 levels in VASP, 4 runs (98 to 101 atoms): 91 to 168 s each on 16 vCPUs (AMD EPYC, Intel Xeon).", "r²SCAN optical spectrum in VASP, 4 runs (98 to 101 atoms): 321 to 542 s each on 16 vCPUs (AMD EPYC, Intel Xeon).", "r²SCAN response to a field in VASP (again, by damped steps, as the Born charges had missed their sum rule), 3 runs (98 to 101 atoms): 947 to 5,569 s each on 16 vCPUs (AMD EPYC, Intel Xeon)."]}